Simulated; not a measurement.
{"material": "amorphous Ti₀.₆Zr₀.₄O₂ on 3C-SiC", "family": "amorphous insulators on silicon, germanium and other cubic channels", "design": {"channel": "3C-SiC", "host": "Ti", "guest": "Zr", "share": 0.4, "nitrogen": 0}, "what": "band alignment of amorphous Ti₀.₆Zr₀.₄O₂ and 3C-SiC(001), as the mean of 10 stacks", "method": "A stack is periodic, with two abrupt interfaces on 3C-SiC(001), and has no native oxide, interlayer, hydrogen or fixed charge. Both of the channel's faces end in Si. The insulator has just enough extra anions to take the electrons of the faces' cut bonds. The insulator was melted and quenched between the faces by the learned potential PET-MAD, with every mass set to 25 u, under restraints that keep the channel whole, its back bonds free of anions, the anions apart and the film unpolarised. Then r²SCAN relaxed it for up to about eight steps at one k-point, with the channel's inner planes held, and lined up the two sides by the potentials at their atoms. The insulator's edges are medians over 6 cells of the glass alone, which PET-MAD quenched and r²SCAN relaxed. They are from PBE0 with 1/ε∞ of exact exchange, in one snapshot of PET-MAD's zero-point and 300 K vibrations. The channel's edges are HSE06's at r²SCAN's lattice, with the valence edge raised as spin–orbit coupling raises r²SCAN's. The code is our DFT code, but for the channel's lattice and spin–orbit shift and the glass's ε∞, which are VASP's. The optical permittivity is from r²SCAN in VASP.", "check_against_measurements": {"summary": "This method failed its check, against internal photoemission from one group on 12 channels and photoemission from seven groups on silicon. Between channels, a change in the insulator's conduction edge over the channel's valence edge was 0.68 eV off (root mean square), where 0.5 was allowed and predicting no change gives 0.70. A change of insulator was 0.69 eV off for electrons, against 0.64, and 0.87 for holes, against 0.92. Without silica, both were about twice as far off as predicting no change. Against internal photoemission, the conduction edges of insulators other than silica lay 0.5 eV too low on silicon, on average, and 0.5 eV too high on germanium. Barriers for holes were 0.7 eV too high on average, and Al₂O₃'s and HfO₂'s on silicon 0.9 to 2.3 eV too high. Nine of the alloy channels weren't compared, SiGe among them. The channel's gap, which the barrier for electrons subtracts, is unchecked, as are the density, the permittivity and the bonds.", "properties": {}}, "caveats": ["The potential feels no long-range field, and it sets where the ions near the interface end up, and so the interface's dipole. Melting eight pairs again in r²SCAN moved their mean barriers by up to 0.7 eV, and the standard errors leave that out.", "A stack has a gap if r²SCAN gives it over 0.3 eV at its one k-point. The others are averaged in, and the mean is unsound if they are the majority.", "By our own rule, a cell is partly crystallised if its cations' strongest Bragg peak is over half a perfect crystal's. Glassy ones have 0.15 to 0.4 of it, and some lie between.", "The hybrid's gaps of these glasses can miss those of real films by about 2 eV either way. Silica's is 9.9 eV against a measured 8.9 (Afanas'ev and Stesmans, 2000)."], "percent_of_stacks_with_a_gap": 100.0, "channel_gap_ev": 2.221, "values": {"electron_barrier_ev": 1.123, "hole_barrier_ev": 1.625, "insulator_gap_ev": 4.968, "density_g_cm3": 4.085, "optical_permittivity": 4.584}, "standard_errors_of_sampling": {"electron_barrier_ev": 0.1, "hole_barrier_ev": 0.095, "insulator_gap_ev": 0.074, "density_g_cm3": 0.056, "optical_permittivity": 0.062}, "standard_deviation_between_stacks_ev": 0.275, "with_the_glass_edges_from": {"r2scan": {"electron_barrier_ev": 0.407, "hole_barrier_ev": 0.842}, "hse06": {"electron_barrier_ev": 0.897, "hole_barrier_ev": 1.513}, "dielectric_dependent_pbe0_at_rest": {"electron_barrier_ev": 1.129, "hole_barrier_ev": 1.721}}, "partly_crystallised_but_counted_with_the_rest": {"stacks": "0 of 10", "cells_of_the_glass": "0 of 6"}, "definitions": "The barrier for holes is the channel's valence edge less the insulator's, and that for electrons is the insulator's conduction edge less the channel's. By our own rule, the glass's valence edge passes over one filled level for every 20 anions, which in oxides usually puts it 0.2 to 0.7 eV under the highest, and with nitrogen can put it further. Its conduction edge passes over up to as many empty levels that are spread over fewer than ten atoms.", "run_times": ["r²SCAN and HSE06 on the channel's crystal in our DFT code (8 atoms): 9 s on 16 vCPUs (AMD EPYC).", "melt, quench and vibrations of the glass with PET-MAD, 6 runs (105 atoms): 2,243 to 2,755 s each on 4 vCPUs (AMD EPYC).", "r²SCAN relaxation of the glass in our DFT code, 6 runs (105 atoms): 144 to 437 s each on 16 vCPUs (AMD EPYC, Intel Xeon).", "levels of the glass in our DFT code, once with HSE06 and twice with dielectric-dependent PBE0, 6 runs (105 atoms): 324 to 544 s each on 16 vCPUs (AMD EPYC, Intel Xeon).", "melt and quench of the insulator on the channel with PET-MAD, 10 runs (231 atoms): 785 to 1,268 s each on 16 vCPUs (AMD EPYC, Intel Xeon).", "r²SCAN relaxation of the stack in our DFT code, 10 runs (231 atoms): 111 to 194 s each on 16 vCPUs (AMD EPYC, Intel Xeon)."]}